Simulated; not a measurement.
{"formula": "ZnC2O4·4H2O", "space_group": "P3_121", "property": "Bader charges", "method": {"name": "r²SCAN+rVV10, with Bader's analysis of the density", "program": "our DFT code", "known_error": "In our tests on over 100 crystals, our DFT code's and VASP's mean charges of an element differed by 0.01 e in the median, and by about 0.3 e at most, in perchlorates, where our DFT code's match a calculation with all the electrons."}, "notes": ["A Bader charge is not an oxidation state: in a salt it's usually smaller, and in an alloy it also counts how the atoms share the space.", "Our own script averages the atoms' charges, and gives any maximum of the density on a bond between two like atoms of a non-metal or metalloid to those atoms.", "The remaining notes are on the crystal's structure and ground state.", "The gap in r²SCAN+rVV10 is typically 20 to 30% too narrow, by our tests."], "caution": "The crystal's structure or ground state is in some doubt; see the notes after the results.", "values": {"mean_charges_e": {"Zn": 1.44, "H": 0.64, "C": 1.74, "O": -1.25}, "mean_basin_volumes_Å3": {"Zn": 8.8, "H": 2.0, "C": 4.9, "O": 17.7}}, "structure": {"cell": {"a": 7.239, "c": 11.733}, "sites": [["Zn", "3a", 0.3029, 0, "1/3"], ["H", "6c", 0.0159, 0.4719, 0.2887], ["H", "6c", 0.0094, 0.2547, 0.2882], ["H", "6c", 0.1391, 0.5217, 0.8556], ["H", "6c", 0.2027, 0.6952, 0.754], ["C", "3b", 0.7483, 0, "5/6"], ["C", "3b", 0.9632, 0, "5/6"], ["O", "6c", -0.0658, 0.3256, 0.3178], ["O", "6c", 0.0241, 0.8919, 0.4365], ["O", "6c", 0.1245, 0.7305, 0.2343], ["O", "6c", 0.1096, 0.5459, 0.7781]], "relaxed_in": "r²SCAN+rVV10", "starting_structure": "a measured one from the Crystallography Open Database"}, "ground_state": {"method": "r²SCAN+rVV10", "program": "our DFT code", "energy_above_hull_meV_per_atom": 41, "magnetic_order": "none"}, "notes_on_the_results": {"notes": ["The remaining notes are on the crystal's structure and ground state.", "The crystal's relaxation moved far from the starting structure.", "Its volume ends 8% smaller than in the measured structure from which it began. The calculation leaves out thermal and zero-point expansion."]}, "run_times": {"this_property": ["Our DFT code, r²SCAN+rVV10 single point with Bader charges (57 atoms, 100 k-points): 24 s on 16 vCPUs (AMD EPYC)."]}}